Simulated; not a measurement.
{"case": "Ga in place of Si at the interface of CoSi₂(111) on Si(111), type A", "method": "The results below are calculated by density functional theory, and not measured. Each follows the name of its functional. The learned potential PET-MAD relaxed 182 starting structures. From its lowest and displacements of the best, r²SCAN in our DFT code (PAW, 500 eV, Gaussian smearing of 0.1 eV) relaxed 17 to 0.02 eV/Å on a shifted 3×3 k-mesh, and gave the listed sites' values on 6×6. The slab has a dipole correction. Its two ends are held, at the distance that PET-MAD's relaxation or else the clean cell gave, unless r²SCAN's stress across it was over 0.3 GPa and so reset that. HSE06, also in our DFT code, ran on the whole cell at r²SCAN's structures. Its value is its difference from r²SCAN on 4×4, added to r²SCAN's. Taking that on 3×3 instead moves the energies and shifts that are given by up to 0.01 eV. For 5 of HSE06's sites our DFT code warned that a state with a gap or unpaired electrons might lie lower, which wasn't pursued. Band edges are the bulk crystal's in the same functional, placed in the cell by the potential at its atoms. For the lower density, only each region's lowest site, and any undistorted rival of a distorted one, were relaxed again by r²SCAN in a wider cell, with spin where they had it and values on 3×3. The meshes leave a change of under about 0.03 eV between the densities unresolved. A site has spin only where a moment is given. Nothing has spin–orbit coupling.", "check_against_measurements": "This method failed its check against measurements: r²SCAN missed 14 segregation and partition energies at silicides and germanides by 0.46 eV (root mean square), against 0.28 eV for guessing zero, though nearly all of those rest on one study each and about half weren't at equilibrium. Its shifts at the lowest site missed 22 measured changes in the effective barrier, mostly at unknown densities of dopant, by 0.26 eV, against 0.29 eV for guessing no change, and had the right sign for only 11 of the 15 that were 0.1 eV or more. No measurement tested the segregation energy from the semiconductor's interior, which site is lowest, the barriers themselves, or any value in HSE06 or at the lower density.", "numerical_checks": "In 24 cases at contacts, r²SCAN single points in VASP came within 0.08 eV of our DFT code's for one segregation energy each and any shift, and a finer k-mesh moved those by up to 0.04 eV. A longer search found no lower site for that energy but for a form of Se in Si that only a dense sheet can take. A slab thinner by a fifth moved four dopants' energies at one contact by up to 0.07 eV from the semiconductor's interior and 0.13 eV from the metal's.", "limits": "This is one ordered interface at 0 K, with one dopant atom in each cell. It has no steps, dislocations, vacancies, clusters or second phases, which can dominate a real sample, and nothing tests whether so much of the dopant would dissolve.", "interface": "Calculated figures here are r²SCAN's, unless another method is named. CoSi₂ (fluorite type, space group Fm-3m, with a = 5.32 Å before straining) is laid with its (111) face on Si(111), and its [1 0 −1] direction along the semiconductor's [1 0 −1]. The semiconductor has r²SCAN's own lattice, and the contact is strained to fit it, by +2.4% both along that direction and across it. That leaves it under a mean tension of 5.6 GPa, which a relaxed film lacks. That stress lowers a dopant's energy inside the contact by about 0.18 eV for each 5 Å³ that it adds, and does the opposite for one that shrinks the crystal. The Si ends in a plane of 4 Si. The next plane has 4 Si, and the one over it 4 Co. The bonds from the semiconductor to the contact, up to 1.2 times the sum of the covalent radii, are 4 Si–Si of 2.61 Å and 4 Si–Co of 2.33 Å. In type A the two crystals have the same orientation. Each Co atom at the interface has eight Si neighbours. The silicide has slid about 0.4 Å off the symmetric site, so the Si–Co bonds lean by 10°. The slab has 29 Å of the semiconductor under 16 Å of the contact. The contact's far face is held on the strained crystal's sites, and is bare. Hydrogen closes every bond of the semiconductor's far face. The learned potential PET-MAD searched over where each crystal ends and how the two lie, with single atoms of Co and Si added or removed, and r²SCAN relaxed 4 of its lowest structures. The lowest of those was taken. Short anneals with that potential then found no lower arrangement of the same atoms. The search may have missed a lower structure, and kept only abrupt ones, so any mixing or further reaction of the two crystals is left out. The structure wasn't compared with a measured one.", "definitions": "The segregation energy is that of the cell with Ga on the lowest site found at the interface, less that with it on the lowest found in one side's interior, both in place of Si. It is negative where the dopant prefers the interface, which reaches from about 4.5 Å under the boundary to 2.9 Å over it. The boundary is the height at which Si, below, meets CoSi₂. The energies in sites count from that lowest site at the interface. Every cell is neutral and has one dopant, so in an interior too the dopants form a sheet. Its carriers can pass to the other side, 1 to 2 nm away, so that reference isn't a bulk crystal's at a set Fermi level. The shift is the doped cell's barrier for electrons less the clean cell's, from the electrostatic potential at the deep atoms of each side, so that it includes any band bending in the first 1 to 2 nm. The barrier for holes changes by as much the other way. A barrier lies between the Fermi level and a band edge of bulk Si, and is negative where the Fermi level is in that band. Ga was also tried in place of Co or as an interstitial, with DFT only where the potential put that near the lowest. Sites that replace different atoms are compared at the chemical potentials that the crystals Si and CoSi₂ set.", "warnings": ["In r²SCAN the fit leaves CoSi₂ under a mean tension of 5.6 GPa, which can move a misfitting dopant's energy there by tenths of an eV from a relaxed film's."], "dopant_density_in_1e14_per_cm2": 1.95, "segregation_energy_eV": {"from the interior of Si": {"r2SCAN": -0.72, "HSE06": -0.85}, "from the interior of CoSi₂": {"r2SCAN": -0.64, "HSE06": -0.6}}, "electron_barrier_shift_eV": {"r2SCAN": 0.14, "HSE06": 0.29}, "lowest_site_at_the_interface": {"relaxed_in": "r2SCAN", "place": "the second atomic layer of Si", "sort": "in place of Si", "height_over_the_boundary_A": -2.0, "neighbours": "5 Si at 2.38 to 2.75 Å", "replaces_atom": 71}, "partition_energy_eV": {"inside CoSi₂ less inside Si": {"r2SCAN": -0.08, "HSE06": -0.25}}, "barriers_eV": {"r2SCAN": {"clean": {"for electrons": 0.26, "for holes": 0.51}, "doped": {"for electrons": 0.4, "for holes": 0.37}}, "HSE06": {"clean": {"for electrons": 0.3, "for holes": 0.86}, "doped": {"for electrons": 0.59, "for holes": 0.57}}}, "at_a_lower_density_in_r2SCAN": {"dopant_density_in_1e14_per_cm2": 0.65, "segregation_energy_eV": {"from the interior of Si": -0.68, "from the interior of CoSi₂": -0.68}, "electron_barrier_shift_eV": 0.04, "neighbours_at_the_interface": "5 Si at 2.38 to 2.76 Å"}, "sites": [{"relaxed_in": "r2SCAN", "place": "the interior of Si", "sort": "in place of Si", "height_over_the_boundary_A": -14.5, "neighbours": "4 Si at 2.37 to 2.39 Å", "replaces_atom": 36, "counts_as_the_interface": false, "energy_eV": {"r2SCAN": 0.72, "HSE06": 0.85}, "raises_the_upper_ends_levels_against_the_lowers_by_eV": {"r2SCAN": -0.59}}, {"relaxed_in": "r2SCAN", "place": "the sixth atomic layer of Si", "sort": "in place of Si", "height_over_the_boundary_A": -8.3, "neighbours": "4 Si at 2.35 to 2.39 Å", "replaces_atom": 40, "counts_as_the_interface": false, "energy_eV": {"r2SCAN": 0.63}, "raises_the_upper_ends_levels_against_the_lowers_by_eV": {"r2SCAN": -0.53}}, {"relaxed_in": "r2SCAN", "place": "the third atomic layer of Si", "sort": "in place of Si", "height_over_the_boundary_A": -4.3, "neighbours": "4 Si at 2.35 to 2.41 Å", "replaces_atom": 70, "counts_as_the_interface": true, "energy_eV": {"r2SCAN": 0.36, "HSE06": 0.39}, "electron_barrier_shift_eV": {"r2SCAN": 0.45, "HSE06": 0.75}}, {"relaxed_in": "r2SCAN", "place": "the second atomic layer of Si", "sort": "in place of Si", "height_over_the_boundary_A": -2.0, "neighbours": "5 Si at 2.38 to 2.75 Å", "replaces_atom": 71, "counts_as_the_interface": true, "energy_eV": {"r2SCAN": 0.0, "HSE06": 0.0}, "electron_barrier_shift_eV": {"r2SCAN": 0.14, "HSE06": 0.29}}, {"relaxed_in": "r2SCAN", "place": "the first atomic layer of Si", "sort": "in place of Si", "height_over_the_boundary_A": -1.1, "neighbours": "4 Si at 2.40 to 2.63 Å and 1 Co at 2.46 Å", "replaces_atom": 72, "counts_as_the_interface": true, "energy_eV": {"r2SCAN": 0.02, "HSE06": 0.02}, "electron_barrier_shift_eV": {"r2SCAN": 0.09, "HSE06": 0.24}}, {"relaxed_in": "r2SCAN", "place": "the first atomic layer of CoSi₂", "sort": "in place of Si", "height_over_the_boundary_A": 0.8, "neighbours": "3 Co at 2.34 to 2.35 Å and 3 Si at 2.60 to 2.61 Å", "replaces_atom": 73, "counts_as_the_interface": true, "energy_eV": {"r2SCAN": 0.11}, "electron_barrier_shift_eV": {"r2SCAN": -0.02}}, {"relaxed_in": "r2SCAN", "place": "the interior of CoSi₂", "sort": "in place of Co", "height_over_the_boundary_A": 7.4, "neighbours": "8 Si at 2.48 to 2.53 Å", "replaces_atom": 113, "counts_as_the_interface": false, "energy_eV": {"r2SCAN": 0.78}}, {"relaxed_in": "r2SCAN", "place": "the interior of CoSi₂", "sort": "in place of Si", "height_over_the_boundary_A": 8.1, "neighbours": "4 Co at 2.39 Å and 3 Si at 2.66 Å", "replaces_atom": 115, "counts_as_the_interface": false, "energy_eV": {"r2SCAN": 0.64, "HSE06": 0.6}}], "change_in_an_electrons_potential_energy": {"about": "In r²SCAN, with the dopant on that lowest site: the median over the other atoms in slices of 4 Å, against the deep atoms of Si.", "height_over_the_boundary_A": [-30, -27, -22, -17, -14, -10, -6, -1, 2, 6, 10, 14, 17], "eV": [0.0, 0.0, 0.0, 0.0, 0.0, 0.0, 0.02, -0.01, -0.09, -0.12, -0.14, -0.14, -0.14]}, "structures": {"about": "Cartesian positions in Å, both relaxed in r²SCAN. The doped one has the lowest site at the interface, and began from PET-MAD's relaxed structure. Atoms count from 1.", "cell": [[7.6993, 0.0, 0.0], [-3.8496, 6.6678, 0.0], [0.0, 0.0, 61.8573]], "boundary_z": 38.2, "held_atoms": [1, 2, 8, 9, 15, 16, 22, 23, 29, 30, 31, 32, 120, 122, 123, 131, 133, 134, 142, 144, 145, 153, 155, 156], "clean": ["Si -1.918 3.330 7.995", "Si 0.006 4.441 8.755", "Si 0.004 4.441 11.109", "Si 1.928 5.553 11.896", "Si 1.926 5.554 14.252", "Si -3.850 6.665 15.038", "Si -3.852 6.666 17.396", "Si -3.843 6.663 7.995", "Si 1.931 1.107 8.755", "Si 1.929 1.107 11.109", "Si 3.853 2.219 11.896", "Si 3.850 2.220 14.252", "Si -1.925 3.331 15.038", "Si -1.927 3.332 17.396", "Si 1.931 3.330 7.995", "Si 3.856 4.441 8.755", "Si 3.854 4.441 11.109", "Si -1.921 5.553 11.896", "Si -1.924 5.554 14.252", "Si 0.000 6.665 15.038", "Si -0.002 6.666 17.395", "Si 0.006 6.663 7.995", "Si 5.781 1.107 8.755", "Si 5.779 1.108 11.109", "Si 0.003 2.219 11.896", "Si 0.001 2.220 14.252", "Si 1.925 3.331 15.038", "Si 1.923 3.332 17.396", "H -1.919 3.330 6.500", "H -3.844 6.664 6.500", "H 1.931 3.329 6.500", "H 0.006 6.664 6.500", "Si 1.922 1.110 18.181", "Si 1.919 1.111 20.539", "Si 3.844 2.222 21.325", "Si 3.841 2.223 23.682", "Si -1.934 3.335 24.468", "Si -1.936 3.336 26.825", "Si -0.011 4.447 27.611", "Si -0.012 4.449 29.969", "Si 1.912 5.561 30.754", "Si -0.003 4.444 18.182", "Si -0.005 4.444 20.539", "Si 1.919 5.556 21.325", "Si 1.917 5.557 23.682", "Si -3.859 6.669 24.468", "Si -3.860 6.670 26.825", "Si 1.913 1.113 27.611", "Si 1.912 1.115 29.969", "Si 3.837 2.227 30.754", "Si 5.771 1.110 18.181", "Si 5.769 1.111 20.539", "Si -0.006 2.222 21.325", "Si -0.008 2.223 23.682", "Si 1.916 3.335 24.468", "Si 1.914 3.336 26.825", "Si 3.838 4.447 27.611", "Si 3.837 4.449 29.969", "Si -1.938 5.561 30.754", "Si 3.847 4.444 18.182", "Si 3.844 4.444 20.539", "Si -1.931 5.556 21.325", "Si -1.933 5.557 23.682", "Si -0.009 6.669 24.468", "Si -0.011 6.669 26.825", "Si 5.763 1.113 27.611", "Si 5.762 1.115 29.969", "Si -0.013 2.227 30.754", "Si 1.914 5.564 33.113", "Si -0.011 0.008 33.895", "Si 3.776 6.631 36.254", "Si 1.899 1.107 37.165", "Si 0.305 0.221 39.043", "Si 3.839 2.230 33.113", "Si -1.936 3.342 33.895", "Si 5.701 3.297 36.254", "Si -0.026 4.441 37.165", "Si -1.620 3.554 39.043", "Si -1.935 5.564 33.113", "Si 3.839 0.008 33.895", "Si -0.073 6.630 36.254", "Si 5.748 1.107 37.165", "Si 4.155 0.220 39.043", "Si -0.010 2.230 33.113", "Si 1.914 3.342 33.895", "Si 1.852 3.297 36.254", "Si 3.823 4.441 37.165", "Si 2.230 3.554 39.043", "Co 4.144 4.660 39.467", "Si 4.146 4.662 41.868", "Si 0.280 2.428 40.339", "Co 2.226 5.775 42.581", "Si 2.256 5.758 44.889", "Si -1.622 3.551 43.322", "Co 6.068 1.326 39.467", "Si 6.071 1.328 41.868", "Si -1.645 5.762 40.339", "Co 4.151 2.441 42.581", "Si 4.181 2.424 44.889", "Si 0.303 0.217 43.322", "Co 0.294 4.660 39.467", "Si 0.297 4.662 41.868", "Si 4.129 2.428 40.339", "Co -1.624 5.775 42.581", "Si -1.594 5.758 44.889", "Si 2.228 3.551 43.322", "Co 2.219 1.326 39.467", "Si 2.221 1.328 41.868", "Si 2.205 5.762 40.339", "Co 0.301 2.441 42.581", "Si 0.331 2.424 44.889", "Si 4.153 0.217 43.322", "Co 4.182 0.200 45.617", "Si 4.180 0.199 47.913", "Si 4.183 4.644 46.325", "Co 2.259 1.308 48.629", "Si 2.256 1.310 50.935", "Si 2.263 5.751 49.333", "Co 0.334 2.420 51.631", "Si 0.346 2.414 53.923", "Si 4.185 0.196 52.371", "Co -1.579 3.525 54.640", "Si 2.271 1.302 55.357", "Co 2.257 3.534 45.617", "Si 2.255 3.533 47.913", "Si 6.108 1.310 46.325", "Co 0.334 4.642 48.629", "Si 0.331 4.644 50.935", "Si 4.188 2.417 49.333", "Co -1.591 5.754 51.631", "Si -1.578 5.748 53.923", "Si 2.261 3.529 52.371", "Co 0.346 0.191 54.640", "Si 0.346 4.636 55.357", "Co 0.332 0.200 45.617", "Si 0.330 0.199 47.913", "Si 0.334 4.644 46.325", "Co 6.109 1.308 48.629", "Si 6.106 1.310 50.935", "Si -1.587 5.751 49.333", "Co 4.183 2.420 51.631", "Si 4.196 2.414 53.923", "Si 0.336 0.195 52.371", "Co 2.271 3.525 54.640", "Si 6.120 1.302 55.357", "Co -1.593 3.534 45.617", "Si -1.595 3.533 47.913", "Si 2.259 1.310 46.325", "Co 4.184 4.642 48.629", "Si 4.181 4.644 50.935", "Si 0.338 2.417 49.333", "Co 2.259 5.754 51.631", "Si 2.271 5.748 53.923", "Si -1.589 3.529 52.371", "Co 4.196 0.191 54.640", "Si 4.196 4.636 55.357"], "doped": ["Si -1.918 3.330 7.967", "Si 0.006 4.441 8.727", "Si 0.009 4.445 11.082", "Si 1.933 5.557 11.869", "Si 1.935 5.561 14.226", "Si -3.839 6.673 15.012", "Si -3.837 6.676 17.370", "Si -3.843 6.663 7.967", "Si 1.931 1.107 8.727", "Si 1.933 1.111 11.082", "Si 3.858 2.223 11.869", "Si 3.860 2.227 14.226", "Si -1.914 3.339 15.013", "Si -1.912 3.342 17.371", "Si 1.931 3.330 7.967", "Si 3.856 4.441 8.727", "Si 3.858 4.445 11.082", "Si -1.916 5.557 11.869", "Si -1.914 5.561 14.226", "Si 0.010 6.673 15.013", "Si 0.012 6.676 17.371", "Si 0.006 6.663 7.967", "Si 5.781 1.107 8.727", "Si 5.783 1.111 11.082", "Si 0.009 2.223 11.869", "Si 0.010 2.227 14.226", "Si 1.935 3.339 15.013", "Si 1.937 3.342 17.371", "H -1.919 3.330 6.472", "H -3.844 6.664 6.472", "H 1.931 3.329 6.472", "H 0.006 6.664 6.472", "Si 1.937 1.121 18.157", "Si 1.939 1.124 20.515", "Si 3.865 2.237 21.300", "Si 3.868 2.241 23.657", "Si -1.909 3.352 24.448", "Si -1.907 3.355 26.806", "Si 0.021 4.469 27.579", "Si 0.023 4.473 29.931", "Si 1.938 5.580 30.741", "Si 0.012 4.454 18.158", "Si 0.015 4.458 20.516", "Si 1.940 5.570 21.303", "Si 1.942 5.574 23.661", "Si -3.833 6.686 24.450", "Si -3.831 6.690 26.810", "Si 1.944 1.134 27.596", "Si 1.942 1.136 29.956", "Si 3.867 2.249 30.745", "Si 5.787 1.120 18.157", "Si 5.790 1.124 20.515", "Si 0.015 2.236 21.303", "Si 0.017 2.240 23.662", "Si 1.944 3.351 24.446", "Si 1.946 3.354 26.804", "Si 3.868 4.467 27.597", "Si 3.868 4.471 29.958", "Si -1.896 5.577 30.732", "Si 3.862 4.455 18.157", "Si 3.864 4.459 20.515", "Si -1.910 5.570 21.303", "Si -1.908 5.574 23.662", "Si 0.017 6.688 24.445", "Si 0.019 6.693 26.803", "Si 5.792 1.134 27.597", "Si 5.793 1.137 29.958", "Si 0.018 2.261 30.731", "Si 1.958 5.594 33.102", "Si 0.043 0.044 33.842", "Ga 3.755 6.625 36.213", "Si 1.927 1.127 37.211", "Si 0.285 0.204 38.928", "Si 3.871 2.253 33.108", "Si -1.904 3.365 33.892", "Si 5.685 3.293 36.259", "Si -0.028 4.444 37.162", "Si -1.649 3.532 39.010", "Si -1.894 5.584 33.090", "Si 3.876 0.030 33.892", "Si -0.077 6.644 36.259", "Si 5.727 1.117 37.180", "Si 4.126 0.207 39.011", "Si 0.023 2.264 33.088", "Si 1.948 3.369 33.891", "Si 1.855 3.295 36.258", "Si 3.819 4.423 37.180", "Si 2.209 3.526 39.013", "Co 4.120 4.637 39.470", "Si 4.129 4.639 41.853", "Si 0.260 2.399 40.324", "Co 2.208 5.751 42.571", "Si 2.245 5.737 44.880", "Si -1.638 3.527 43.313", "Co 6.043 1.309 39.471", "Si 6.055 1.305 41.853", "Si -1.674 5.749 40.323", "Co 4.135 2.418 42.586", "Si 4.172 2.404 44.889", "Si 0.284 0.193 43.306", "Co 0.268 4.639 39.456", "Si 0.279 4.639 41.847", "Si 4.110 2.410 40.343", "Co -1.642 5.748 42.575", "Si -1.603 5.737 44.884", "Si 2.209 3.529 43.312", "Co 2.207 1.313 39.492", "Si 2.205 1.305 41.863", "Si 2.187 5.746 40.320", "Co 0.282 2.419 42.576", "Si 0.321 2.404 44.884", "Si 4.135 0.192 43.312", "Co 4.174 0.179 45.610", "Si 4.174 0.185 47.905", "Si 4.177 4.624 46.320", "Co 2.254 1.293 48.624", "Si 2.253 1.307 50.932", "Si 2.260 5.736 49.329", "Co 0.332 2.416 51.628", "Si 0.346 2.414 53.923", "Si 4.186 0.191 52.370", "Co -1.579 3.525 54.640", "Si 2.271 1.302 55.357", "Co 2.249 3.514 45.610", "Si 2.249 3.520 47.906", "Si 6.102 1.289 46.320", "Co 0.330 4.628 48.625", "Si 0.328 4.641 50.931", "Si 4.184 2.402 49.328", "Co -1.594 5.750 51.628", "Si -1.578 5.748 53.923", "Si 2.261 3.525 52.370", "Co 0.346 0.191 54.640", "Si 0.346 4.636 55.357", "Co 0.324 0.180 45.606", "Si 0.324 0.186 47.903", "Si 0.328 4.624 46.320", "Co 6.104 1.294 48.624", "Si 6.103 1.307 50.931", "Si -1.590 5.736 49.329", "Co 4.181 2.416 51.628", "Si 4.196 2.414 53.923", "Si 0.336 0.191 52.370", "Co 2.271 3.525 54.640", "Si 6.121 1.302 55.357", "Co -1.599 3.514 45.611", "Si -1.600 3.520 47.906", "Si 2.253 1.290 46.320", "Co 4.180 4.628 48.624", "Si 4.177 4.641 50.932", "Si 0.334 2.402 49.329", "Co 2.257 5.750 51.628", "Si 2.271 5.748 53.923", "Si -1.588 3.525 52.370", "Co 4.196 0.191 54.640", "Si 4.196 4.636 55.357"]}, "run_times": ["r²SCAN relaxation in our DFT code, 18 runs (156 atoms): 168 to 560 s each on 16 vCPUs (AMD EPYC).", "search of the dopant's sites with the learned potential PET-MAD (156 atoms): 844 s on 16 vCPUs (AMD EPYC).", "r²SCAN single point in our DFT code, 26 runs (2 to 156 atoms): 3 to 615 s each on 16 vCPUs (AMD EPYC, Intel Xeon).", "HSE06 single point in our DFT code, 12 runs (156 atoms): 225 to 815 s each on 32 vCPUs (AMD EPYC).", "r²SCAN relaxation in our DFT code, 4 runs (468 atoms): 654 to 870 s each on 32 vCPUs (AMD EPYC).", "r²SCAN single point in our DFT code, 4 runs (468 atoms): 375 to 1,609 s each on 32 vCPUs (AMD EPYC, Intel Xeon).", "r²SCAN band edges of a bulk crystal in our DFT code, 2 runs (2 atoms): 5 s each on 16 vCPUs (AMD EPYC).", "HSE06 band edges of a bulk crystal in our DFT code (2 atoms): 7 s on 16 vCPUs (AMD EPYC)."]}